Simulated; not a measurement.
{"material": "amorphous Y₈₁Ti₁₉ oxide", "family": "amorphous high-κ oxides", "design": {"base": "Y", "second": "Ti", "second_percent": 19, "third": null, "third_percent": 0, "fourth": null, "fourth_percent": 0, "nitrogen": 0}, "nominal_atomic_percent": {"O": 61.46, "Ti": 7.32, "Y": 31.21}, "method": "One cell of this glass, which learned potentials quenched from the melt and DFT then relaxed. One cell's values scatter about the glass's. Springs kept the hot anions from pairing. So fast a quench leaves more disorder than a real glass has, and the composition may really crystallise or unmix. VASP then calculated the cells in r²SCAN+rVV10 at one k-point, without spin. A cell counts as relaxed if no force is over 0.15 eV/Å. A learned potential proposes how the ions follow a strain or a field, and directions in which it slides are pinned. That can leave one cell's modulus a fifth too high. The moduli are Voigt's averages, an upper bound. Neighbours are counted within 1.32 times the cation's usual distance to its three nearest anions, and their means are over the cations. The mean bond length averages each kind of bond's median. The formation energy is from the elements' crystals and molecules, whose runs had their own cutoff and k-meshes, with no correction. The electrons' responses are plain r²SCAN's. The spectrum is of independent electrons on a finer mesh, with the empty bands raised by HSE06's shift. Tauc's line is fitted where α is 30,000 to 200,000 per cm, and no gap is given where it ends well below the cells' lowest transitions. The index is at 633 nm, from ε∞ in a finite field, with that spectrum's dispersion.", "check_against_measurements": {"summary": "Against measurements on dense films and bulk glasses of oxides and oxynitrides, this method's mean error, and its root-mean-square error in a change, were: density 1% low and 5% (45 cases); Young's modulus 18% low and 21% (29 cases); index 1% high and 3% (34 cases); dielectric constant κ 3% low and 37% (76 cases); Tauc gap 13% low and 23% (31 cases, and 1 with no value). Over amorphous materials of all sorts, they were 1% high and 2% for 50 bond lengths, and 1% high and 13% for 53 coordination numbers. No formation energy or thermal conductivity was compared.", "properties": {"density": {"bar": "met", "least_change_taken_as_resolved": "12%"}, "Young's modulus": {"bar": "missed, with an error in a change of 21% (23% among films), against a bar of 11% and 64% for predicting no change", "least_change_taken_as_resolved": "26%"}, "refractive index": {"bar": "missed, with an error in a change of 4.1% among films, against a bar of 3.5% and 19% for predicting no change", "least_change_taken_as_resolved": "7%"}, "dielectric constant κ": {"bar": "missed, with an error in a change of 37% (45% among films), against a bar of 15% and 90% for predicting no change", "least_change_taken_as_resolved": "57%"}, "Tauc gap": {"bar": "missed, with an error in a change of 23%, against a bar of 9% and 39% for predicting no change", "least_change_taken_as_resolved": "26%"}, "mean bond length": {"bar": "missed, with an error in a change of 2.7% among films, against a bar of 2% and 22% for predicting no change", "least_change_taken_as_resolved": "4%"}, "mean coordination number": {"bar": "missed, with an error in a change of 13% (15% among films), against a bar of 10% and 69% for predicting no change", "least_change_taken_as_resolved": "17%"}}}, "atoms_in_the_cell": {"O": 64, "Ti": 8, "Y": 32}, "density_g_per_cm3": 4.998, "youngs_modulus_gpa": 105.699, "mean_coordination": 6.325, "mean_bond_length_angstrom": 2.231, "formation_energy_ev_per_atom": -3.765, "static_dielectric_constant": 21.92, "refractive_index": 2.055, "tauc_gap_ev": 4.797, "bulk_modulus_gpa": 99.584, "shear_modulus_gpa": 39.944, "electronic_dielectric_constant": 4.085, "hse06_gap_between_levels_at_gamma_ev": 4.75, "failures": [], "structure_from_the_learned_potential": {"cubic_cell_side_angstrom": 11.227, "positions_angstrom": {"O": [[9.537, 3.408, 9.228], [9.985, 7.83, 6.431], [7.819, 8.205, 1.618], [2.554, 6.057, 2.369], [8.768, 9.44, 8.418], [3.874, 0.357, 8.811], [3.064, 7.169, 4.649], [1.769, 0.898, 6.949], [9.549, 10.292, 3.539], [10.424, 9.639, 0.262], [9.595, 4.903, 0.453], [1.395, 11.108, 9.583], [8.295, 3.633, 3.678], [11.169, 7.451, 2.438], [3.893, 5.634, 10.007], [0.73, 6.363, 7.777], [7.833, 11.004, 1.242], [5.829, 0.339, 3.027], [5.164, 9.025, 3.606], [2.434, 8.747, 1.929], [8.712, 5.467, 7.442], [8.8, 1.243, 8.098], [6.728, 4.004, 5.68], [6.807, 5.786, 2.741], [6.195, 5.774, 8.472], [5.88, 3.011, 2.213], [1.102, 5.295, 10.809], [9.79, 1.217, 10.709], [6.88, 5.507, 11.201], [6.79, 2.857, 8.631], [3.965, 8.26, 9.81], [1.127, 7.972, 10.462], [5.77, 8.272, 7.662], [8.879, 6.239, 4.75], [0.737, 6.125, 4.675], [4.422, 2.76, 0.014], [10.377, 3.259, 6.301], [4.905, 7.195, 1.231], [4.05, 3.478, 8.304], [6.929, 0.233, 9.987], [3.211, 1.671, 2.954], [1.084, 0.094, 1.851], [6.06, 10.939, 7.105], [1.205, 2.852, 9.274], [10.567, 2.217, 2.16], [7.934, 1.465, 5.413], [4.177, 4.673, 4.04], [6.562, 8.336, 10.435], [1.769, 2.673, 0.854], [9.405, 7.258, 10.008], [0.918, 9.543, 7.338], [0.749, 1.378, 4.256], [10.339, 0.407, 6.167], [3.156, 10.858, 4.877], [0.89, 8.704, 4.544], [4.722, 2.308, 5.752], [6.125, 6.446, 5.309], [3.423, 9.375, 7.304], [7.542, 9.141, 5.294], [3.576, 6.369, 7.443], [2.406, 4.263, 6.008], [1.714, 3.636, 3.424], [3.948, 11.198, 0.499], [7.361, 2.726, 11.153]], "Ti": [[1.184, 1.838, 2.425], [1.629, 7.605, 3.152], [6.598, 7.229, 0.667], [8.256, 1.696, 9.841], [2.249, 5.081, 4.34], [4.767, 6.986, 8.686], [7.418, 5.275, 4.393], [2.3, 10.707, 7.996]], "Y": [[5.959, 1.113, 0.845], [2.684, 2.067, 5.132], [7.79, 4.114, 1.572], [1.376, 9.868, 0.173], [7.247, 9.854, 3.087], [2.921, 6.95, 0.162], [4.722, 4.7, 6.33], [4.843, 6.833, 3.409], [10.817, 6.789, 0.368], [10.582, 5.538, 6.273], [5.007, 9.572, 5.78], [9.87, 2.038, 4.518], [10.985, 1.723, 7.962], [3.697, 3.582, 1.999], [11.065, 3.375, 11.046], [5.346, 9.895, 9.172], [10.679, 8.299, 8.485], [8.372, 9.562, 10.644], [1.996, 7.705, 6.469], [6.284, 2.213, 4.208], [8.338, 10.804, 6.675], [5.507, 4.104, 9.944], [3.728, 10.652, 2.741], [9.941, 8.18, 4.206], [8.493, 5.342, 9.634], [9.956, 0.089, 1.578], [2.835, 1.578, 10.399], [5.243, 1.641, 7.708], [7.64, 7.378, 6.774], [0.82, 10.701, 5.293], [8.244, 3.255, 7.088], [2.156, 4.826, 8.764]]}}, "structure_relaxed_by_dft": {"cubic_cell_side_angstrom": 11.22, "positions_angstrom": {"O": [[9.526, 3.403, 9.221], [9.995, 7.826, 6.425], [7.814, 8.185, 1.616], [2.557, 6.052, 2.363], [8.75, 9.416, 8.399], [3.874, 0.368, 8.814], [3.065, 7.173, 4.645], [1.775, 0.912, 6.946], [9.539, 10.314, 3.534], [10.417, 9.624, 0.248], [9.588, 4.912, 0.453], [1.391, 11.119, 9.577], [8.287, 3.624, 3.686], [11.154, 7.455, 2.443], [3.899, 5.625, 10.01], [0.741, 6.367, 7.77], [7.824, 10.987, 1.224], [5.825, 0.344, 3.019], [5.171, 9.019, 3.591], [2.433, 8.736, 1.925], [8.719, 5.466, 7.442], [8.793, 1.236, 8.094], [6.725, 4.008, 5.689], [6.803, 5.772, 2.751], [6.21, 5.765, 8.482], [5.877, 3.013, 2.204], [1.095, 5.299, 10.792], [9.786, 1.215, 10.697], [6.881, 5.494, 11.202], [6.793, 2.851, 8.631], [3.959, 8.253, 9.803], [1.124, 7.969, 10.456], [5.763, 8.256, 7.65], [8.882, 6.236, 4.754], [0.738, 6.122, 4.658], [4.422, 2.744, 0.013], [10.371, 3.253, 6.297], [4.901, 7.188, 1.225], [4.053, 3.475, 8.308], [6.907, 0.231, 9.976], [3.203, 1.668, 2.951], [1.076, 0.097, 1.839], [6.05, 10.925, 7.093], [1.198, 2.856, 9.265], [10.548, 2.213, 2.161], [7.915, 1.47, 5.427], [4.174, 4.662, 4.041], [6.549, 8.316, 10.418], [1.765, 2.681, 0.852], [9.393, 7.264, 10.003], [0.926, 9.54, 7.337], [0.751, 1.377, 4.253], [10.339, 0.403, 6.168], [3.147, 10.843, 4.876], [0.89, 8.695, 4.545], [4.715, 2.326, 5.751], [6.117, 6.447, 5.31], [3.433, 9.385, 7.306], [7.55, 9.124, 5.282], [3.587, 6.366, 7.452], [2.394, 4.272, 6.014], [1.708, 3.629, 3.422], [3.922, 11.186, 0.498], [7.357, 2.724, 11.151]], "Ti": [[1.177, 1.837, 2.422], [1.624, 7.601, 3.156], [6.592, 7.22, 0.657], [8.242, 1.691, 9.838], [2.239, 5.074, 4.333], [4.778, 6.977, 8.7], [7.42, 5.275, 4.401], [2.301, 10.713, 7.993]], "Y": [[5.945, 1.111, 0.84], [2.674, 2.079, 5.135], [7.798, 4.111, 1.578], [1.392, 9.866, 0.171], [7.245, 9.852, 3.077], [2.91, 6.94, 0.167], [4.722, 4.71, 6.323], [4.841, 6.828, 3.401], [10.799, 6.8, 0.381], [10.587, 5.534, 6.266], [5.018, 9.538, 5.771], [9.863, 2.017, 4.514], [10.977, 1.707, 7.972], [3.692, 3.576, 2.001], [11.06, 3.39, 11.038], [5.334, 9.891, 9.15], [10.686, 8.291, 8.484], [8.366, 9.543, 10.622], [2.016, 7.704, 6.476], [6.273, 2.229, 4.206], [8.334, 10.8, 6.667], [5.507, 4.097, 9.947], [3.721, 10.639, 2.739], [9.924, 8.186, 4.211], [8.489, 5.338, 9.632], [9.948, 0.094, 1.556], [2.819, 1.592, 10.387], [5.242, 1.639, 7.7], [7.643, 7.375, 6.783], [0.836, 10.693, 5.288], [8.249, 3.252, 7.086], [2.165, 4.822, 8.749]]}}, "run_times": ["melt and quench on the learned potential PET-MAD-S 1.6 (with VASP's single points, to correct its pressure), 6 runs (101 to 104 atoms): 14,227 to 20,185 s each on 4 vCPUs (AMD EPYC).", "r²SCAN+rVV10 relaxation in VASP, 6 runs (101 to 104 atoms): 494 to 4,185 s each on 16 vCPUs (AMD EPYC).", "r²SCAN response to a field in VASP, 4 runs (101 to 104 atoms): 2,482 to 4,193 s each on 16 vCPUs (AMD EPYC).", "r²SCAN+rVV10 force constants in VASP, 4 runs (101 to 104 atoms): 938 to 2,066 s each on 16 vCPUs (AMD EPYC).", "r²SCAN+rVV10 elastic constants in VASP, 6 runs (101 to 104 atoms): 963 to 2,572 s each on 16 vCPUs (AMD EPYC, Intel Xeon).", "HSE06 levels in VASP, 4 runs (101 to 104 atoms): 400 to 626 s each on 16 vCPUs (AMD EPYC).", "r²SCAN optical spectrum in VASP, 4 runs (101 to 104 atoms): 974 to 1,902 s each on 16 vCPUs (AMD EPYC)."]}